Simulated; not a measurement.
{"series": "Loss of CH2SiMe3 from M(CH2SiMe3)(NMe2)3 as a radical, in the gas", "what_changes": "the central atom, M", "about": "These values are gathered from the members' own records, and the series may have further members that aren't given here. A pair of members is compared in the methods that have both. The methods disagree on it if two put it in opposite orders, each by more than any stated margin, and it's otherwise too close to tell if one is within that margin. Signs are counted likewise. A percentage is null where the mean size is within the margin. Agreement between methods doesn't show that they're right.", "quantities": [{"quantity": "the reaction's enthalpy at 298 K, in kJ/mol", "methods_and_checks": [{"for": ["Ti(CH2SiMe3)(NMe2)3", "Zr(CH2SiMe3)(NMe2)3", "Hf(CH2SiMe3)(NMe2)3"], "about": "Single points, in Gaussian bases, on PBE0-D3(BJ) structures, with shared vibrational and spin–orbit terms. CCSD(T) is in a triple-zeta basis, with MP2's correction to quadruple zeta. A member may never have been made. The check that follows covers only the members that are marked as within it. On 30 measured transition metals' bond enthalpies (nearly all to F, Cl or methyl, and none of them to Zr or Hf), ωB97M-V is off by a mean of 18 kJ/mol (4.8%), and passes the marks that were set beforehand."}, {"for": ["Si(CH2SiMe3)(NMe2)3"], "about": "Single points, in Gaussian bases, on PBE0-D3(BJ) structures, with shared vibrational and spin–orbit terms. CCSD(T) is in a triple-zeta basis, with MP2's correction to quadruple zeta. A member may never have been made. The check that follows covers only the members that are marked as within it. On 36 measured main-group bond enthalpies (nearly all to H, halogens or alkyls, and none of them to Ga or In), ωB97M-V is off by a mean of 10 kJ/mol (3.1%), and passes the marks that were set beforehand."}], "members": [{"member": "Ti(CH2SiMe3)(NMe2)3", "note": "It's within the check. ωB97M-V's reaction energy is 25 kJ/mol below CCSD(T)'s 308 (both electronic), so the main value is unsure.", "ωB97M-V": 273.9, "PBE0-D3(BJ)": 273.2, "r²SCAN-D4": 275.2, "ωB97M(2)": 293.4, "CCSD(T)": 299.0}, {"member": "Zr(CH2SiMe3)(NMe2)3", "ωB97M-V": 327.7, "PBE0-D3(BJ)": 311.9, "r²SCAN-D4": 296.4, "ωB97M(2)": 325.4, "CCSD(T)": 323.2}, {"member": "Hf(CH2SiMe3)(NMe2)3", "ωB97M-V": 354.6, "PBE0-D3(BJ)": 336.1, "r²SCAN-D4": 319.6, "ωB97M(2)": 353.6, "CCSD(T)": 347.2}, {"member": "Si(CH2SiMe3)(NMe2)3", "note": "It's within the check.", "ωB97M-V": 400.8, "PBE0-D3(BJ)": 373.8, "r²SCAN-D4": 352.2, "ωB97M(2)": 395.4, "CCSD(T)": 388.8}], "agreement": {"margin": 4.0, "all methods": {"on_each_member's_sign": {"agree": 4, "disagree": 0}, "on_each_pair's_order": {"agree": 6, "disagree": 0}}, "PBE0-D3(BJ) against ωB97M-V": {"on_each_member's_sign": {"agree": 4, "disagree": 0}, "on_each_pair's_order": {"agree": 6, "disagree": 0}, "mean_difference": -15.5, "mean_absolute_difference_as_percent_of_the_mean_size": 4.6, "mean_absolute_difference_in_changes_between_members_as_percent_of_their_mean_size": 20.0}, "r²SCAN-D4 against ωB97M-V": {"on_each_member's_sign": {"agree": 4, "disagree": 0}, "on_each_pair's_order": {"agree": 6, "disagree": 0}, "mean_difference": -28.4, "mean_absolute_difference_as_percent_of_the_mean_size": 8.6, "mean_absolute_difference_in_changes_between_members_as_percent_of_their_mean_size": 37.6}, "ωB97M(2) against ωB97M-V": {"on_each_member's_sign": {"agree": 4, "disagree": 0}, "on_each_pair's_order": {"agree": 6, "disagree": 0}, "mean_difference": 2.7, "mean_absolute_difference_as_percent_of_the_mean_size": 2.1, "mean_absolute_difference_in_changes_between_members_as_percent_of_their_mean_size": 18.6}, "CCSD(T) against ωB97M-V": {"on_each_member's_sign": {"agree": 4, "disagree": 0}, "on_each_pair's_order": {"agree": 6, "disagree": 0}, "mean_difference": 0.3, "mean_absolute_difference_as_percent_of_the_mean_size": 3.6, "mean_absolute_difference_in_changes_between_members_as_percent_of_their_mean_size": 28.0}}}, {"quantity": "the length of the bond that breaks, in Å", "methods_and_checks": ["Relaxed in PBE0-D3(BJ), in the DFT code. On 33 measured gas-phase bond lengths, PBE0-D3(BJ) is off by a mean of 0.009 Å (0.5%), and passes the marks that were set beforehand."], "members": [{"member": "Ti(CH2SiMe3)(NMe2)3", "PBE0-D3(BJ)": 2.11}, {"member": "Zr(CH2SiMe3)(NMe2)3", "PBE0-D3(BJ)": 2.268}, {"member": "Hf(CH2SiMe3)(NMe2)3", "PBE0-D3(BJ)": 2.238}, {"member": "Si(CH2SiMe3)(NMe2)3", "PBE0-D3(BJ)": 1.867}]}]}